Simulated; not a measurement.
{"formula": "PdSe", "space_group": "P4_2/mbc", "property": "relaxed structure and ground state", "method": {"name": "LAK", "program": "VASP 6.6.1", "in_general": "The crystal is relaxed with density functional theory in VASP, a plane-wave PAW code, using LAK, a meta-GGA functional, with spin. DFT starts from a learned potential's guess (PET-MAD or PET-OMat) where that lies near the starting structure, and from the starting structure too where the guess goes far. A few collinear magnetic orders are tried wherever a moment survives, and the relaxation keeps the starting symmetry unless such an order lowers it. All this is at 0 K, for perfectly ordered crystals, without zero-point energy, spin–orbit coupling, a Hubbard U or long-range dispersion forces. VASP gives the energies, forces and stresses, and our own optimiser moves the atoms and the cell, with the stress corrected for the finite cutoff."}, "structure": {"cell": {"a": 11.949, "c": 7.207}, "sites": [["Pd", "8g", 0.1131, 0.6131, 0.25], ["Pd", "8h", 0.0435, 0.1322, 0], ["Pd", "8h", 0.2307, 0.359, 0], ["Se", "8g", 0.4043, 0.9043, 0.25], ["Se", "16i", 0.1116, 0.8233, 0.2231]], "relaxed_in": "LAK", "starting_structure": "a measured one from the Crystallography Open Database", "before_relaxation": {"space_group": "P4_2/mbc", "cell": {"a": 11.565, "c": 6.998}, "sites": [["Pd", "8g", 0.1126, 0.6126, 0.25], ["Pd", "8h", 0.0451, 0.1307, 0], ["Pd", "8h", 0.2318, 0.3578, 0], ["Se", "8g", 0.4033, 0.9033, 0.25], ["Se", "16i", 0.1101, 0.823, 0.2248]]}}, "values": {"volume_Å3_per_atom": 21.44, "density_g_per_cm3": 7.18, "formation_energy_eV_per_atom": -0.391, "band_gap_eV": 0.53, "least_direct_gap_eV": 0.62, "magnetic_order": "none"}, "measured": ["Measured at 153 K: a = 11.565 Å and c = 6.998 Å (Zeitschrift für Kristallographie - New Crystal Structures 216, 485, 2001; COD 8101145). The relaxed volume is 9.9% larger. In the measured cell, the relaxed fractional coordinates put every atom within 0.03 Å of its measured place."], "notes_on_the_results": {"notes": ["Relaxed PdSe: space group P4_2/mbc, 48 atoms in the primitive cell, 21.44 Å³ per atom, 7.18 g/cm³", "Neighbours: Pd1 has 4 Se (2 at 2.50 and 2 at 2.52 Å) [PdSe₄ square, angles 80 to 94°]. Pd2 has 4 Se (2 at 2.51 and 2 at 2.56 Å) [PdSe₄ square, angles 80 to 102°]. Pd3 has 4 Se (2 at 2.48 and 2 at 2.51 Å) [PdSe₄ square, angles 80 to 93°]. Se1 has 4 Pd (2 at 2.48 and 2 at 2.50 Å). Se2 has 4 Pd (2 at 2.51, 1 at 2.52 and 1 at 2.56 Å). The shortest Pd–Pd distance is 3.32 Å.", "Formation energy: −0.391 eV per atom, from fcc Pd (space group Fm-3m, ferromagnetic in LAK, unlike the real metal) and trigonal Se (space group P3_121).", "Magnetism: no moments survive from a start with parallel spins.", "Band gap (LAK): 0.53 eV, indirect, from Z to a point near k = (0.47, 0, 0.5). At their nearest, the two edges' k-points lie 0.24 Å⁻¹ apart. The least direct gap is 0.62 eV, at a point near k = (0.42, 0, 0.5). Here k is in the reciprocal axes of the conventional cell."]}, "run_times": {"this_calculation": ["The learned potential PET-MAD, first guess at the structure, which DFT may not use (48 atoms): 14 s on 4 vCPUs (AMD EPYC).", "VASP, LAK single point, 3 runs (48 atoms): from 20 min (8 k-points, spin-polarised, light settings) to 28 min (32 k-points) on 16 vCPUs, summing to 68 min.", "The learned potential PET-OMat, finite-difference Hessian to precondition DFT's relaxation (48 atoms): 13 s on 4 vCPUs (Intel Xeon).", "VASP, LAK relaxation (48 atoms, 12 k-points, 5 steps): 67 min on 16 vCPUs (Intel Xeon).", "VASP, LAK single point with band energies (48 atoms, 24 k-points, bands at 67 k-points): 2.5 h on 16 vCPUs (Intel Xeon).", "Together these used 77 vCPU-hours."]}}